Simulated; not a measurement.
{"formula": "Pr2CoTiO6", "space_group": "P2_1/c", "property": "Bader charges", "method": {"name": "r²SCAN+U (U = 2.3 eV on Co and 1.4 eV on Ti), with Bader's analysis of the density", "program": "our DFT code", "known_error": "In our tests on ten compounds of lanthanides with 4f in the core, our DFT code's charge on the lanthanide was 0.03 to 0.08 e higher than VASP's, and no other element's differed by more."}, "notes": ["A Bader charge is not an oxidation state: in a salt it's usually smaller, and in an alloy it also counts how the atoms share the space.", "Our own script averages the atoms' charges, and gives any maximum of the density on a bond between two like atoms of a non-metal or metalloid to those atoms.", "The remaining notes are on the crystal's structure and ground state.", "Pr is calculated as trivalent, with its 4f electrons held in the core, so their moment and levels are left out. Its PAW file is pslibrary's, regenerated with an added f projector that was set by agreement with VASP.", "Pr's filled 4f level can really lie above the anions' bands, and narrow the gap greatly.", "In our tests on oxides, the gap in r²SCAN with a U missed measured ones by 0.5 eV on average, and was about as often too wide as too narrow.", "r²SCAN+U can choose the wrong magnetic order, or give one to a crystal that really has none."], "structure": {"cell": {"a": 5.504, "b": 5.671, "c": 9.573, "beta": 125.03}, "sites": [["Pr", "4e", 0.2369, 0.0529, 0.7493], ["Co", "2a", 0, 0, 0], ["Ti", "2d", 0.5, 0, 0.5], ["O", "4e", 0.1707, 0.1983, 0.4555], ["O", "4e", 0.2554, 0.7163, 0.4516], ["O", "4e", 0.3459, 0.0251, 0.2583]], "relaxed_in": "r²SCAN+U (U = 2.3 eV on Co and 1.4 eV on Ti)", "starting_structure": "a calculated one from the Open Quantum Materials Database"}, "values": {"mean_charges_e": {"Pr": 2.22, "Co": 1.39, "Ti": 2.35, "O": -1.36}, "mean_basin_volumes_Å3": {"Pr": 16.4, "Co": 8.8, "Ti": 6.6, "O": 12.4}}, "ground_state": {"method": "r²SCAN+U", "program": "our DFT code", "energy_above_hull_meV_per_atom": 0, "magnetic_order_without_4f_moments": "antiferromagnetic"}, "run_times": {"this_property": ["Our DFT code, r²SCAN+U single point with Bader charges (40 atoms, 80 k-points, spin-polarised): 1.7 min on 16 vCPUs (AMD EPYC)."]}}